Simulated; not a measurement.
{"formula": "Ti2Au3Al", "space_group": "P2/m", "property": "Bader charges", "method": {"name": "r²SCAN, with Bader's analysis of the density", "program": "our DFT code", "known_error": "In our tests on over 100 crystals, our DFT code's and VASP's mean charges of an element differed by 0.01 e in the median, and by about 0.3 e at most, in perchlorates, where our DFT code's match a calculation with all the electrons."}, "notes": ["Sites are numbered by element in the order of the structure's list, and are given only where an element's atoms differ by 0.05 e or more.", "A Bader charge is not an oxidation state: in a salt it's usually smaller, and in an alloy it also counts how the atoms share the space.", "Our own script averages the atoms' charges, and gives any maximum of the density on a bond between two like atoms of a non-metal or metalloid to those atoms.", "Electrons between the atoms, as in an electride, count as an atom's unless the density has a maximum there.", "The values leave out spin–orbit coupling.", "The remaining notes are on the crystal's structure and ground state.", "r²SCAN can give a metal moments that are too large, or that the real one lacks, and can choose the wrong order."], "caution": "The crystal's structure or ground state is in some doubt; see the notes after the results.", "structure": {"cell": {"a": 7.079, "b": 6.786, "c": 8.793, "beta": 108.6}, "sites": [["Ti", "2m", 0.0084, 0, 0.231], ["Ti", "2m", 0.3104, 0, 0.0814], ["Ti", "2m", 0.3461, 0, 0.5755], ["Ti", "2n", 0.0047, 0.5, 0.7374], ["Au", "2i", 0, 0.2879, 0], ["Au", "2k", 0, 0.2237, 0.5], ["Au", "4o", 0.3425, 0.2785, 0.3328], ["Au", "4o", 0.3437, 0.2552, 0.832], ["Al", "2n", 0.3157, 0.5, 0.5801], ["Al", "2n", 0.335, 0.5, 0.0759]], "relaxed_in": "r²SCAN", "starting_structure": "a calculated one from the Alexandria database"}, "values": {"mean_charges_e": {"Ti": 1.42, "Au": -1.54, "Al": 1.76}, "charges_of_unlike_sites_e": {"Ti1": 1.35, "Ti2": 1.38, "Ti3": 1.46, "Ti4": 1.51, "Au1": -1.58, "Au2": -1.41, "Au3": -1.58, "Au4": -1.54, "Al1": 1.67, "Al2": 1.85}, "mean_basin_volumes_Å3": {"Ti": 10.7, "Au": 23.8, "Al": 7.3}}, "ground_state": {"method": "r²SCAN", "program": "our DFT code", "energy_above_hull_meV_per_atom": 76, "magnetic_order": "antiferromagnetic", "kind_of_order_is_decided_in_this_method": false}, "notes_on_the_results": {"notes": ["The remaining notes are on the crystal's structure and ground state.", "The crystal's relaxation began in space group Cmmm with 12 atoms in the primitive cell, and didn't keep that symmetry.", "The magnetic order is undecided, since the lowest states are too close to rank with confidence.", "Against the structure on which the magnetic orders were first compared, the lowest one's relaxation shifts atoms by up to 0.32 Å."]}, "run_times": {"this_property": ["Our DFT code, r²SCAN single point with Bader charges (48 atoms, 144 k-points, spin-polarised): 22 min on 16 vCPUs (Intel Xeon)."]}}